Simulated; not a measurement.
{"property": "hyperfine couplings of a paramagnetic defect, as ESR and ENDOR would see them", "host": "4H-SiC", "formula": "SiC", "defect": "B on a site of C next to an interstitial O", "symbol": "B_C–O_i", "charge": 0, "spin_S": "1/2", "lies_on": "the hexagonal site of C", "method": "Every coupling is calculated by DFT, and not measured, in the plane-wave PAW program VASP 6.6.1 (a patched build), with the tensors as in Szász, Hornos, Marsman and Gali (Phys. Rev. B 88, 075202). Each is under its method's name: the screened hybrid HSE06; DD-PBE0, an unscreened hybrid with a share of 1/ε∞ = 0.151 of exact exchange (with ε∞ from r²SCAN in our DFT code); the meta-GGA r²SCAN; or the GGA PBEsol. With less exact exchange a trapped carrier tends to spread further. The cell has 160 sites, on r²SCAN's lattice from our DFT code, with the Γ point alone, a cutoff of 400 eV and the PAW files B, C, O and Si_GW. The starting structure and the spin came from an earlier search over sites, shapes and spins, in r²SCAN and HSE06 in our DFT code. HSE06 relaxed it at that spin, aiming at forces under 0.05 eV/Å. Each method was then made self-consistent at that one structure and spin, from HSE06's orbitals. To show the one k-point's error, which is probably smaller in the hybrids, PBEsol was also run on a 2×2×2 Monkhorst–Pack mesh. The contact term includes VASP's perturbative term for the core's polarisation at B, C and O, which VASP finds with a GGA's potential in every method. It leaves out the frozen core's polarisation at Si. The calculation is scalar-relativistic, with no spin–orbit coupling, and so has no g shift and no orbital term. It has no vibrations either. Nuclear spins, moments and abundances are from EasySpin's table, after Stone (IAEA INDC(NDS)-0658 and 0650).", "lab_check": "For nuclei other than transition-metal guests' own, the method passed its check against 73 measured couplings of 45 centres: HSE06's median error in a coupling's size was 7%, with 65 within 30%. DD-PBE0's was 7%, r²SCAN's 10% and PBEsol's 19%. HSE06's median error in 16 measured quadrupole couplings' sizes was 8%, and 58 of 71 centres had the point group of their source's model. Signs weren't checked, and many of the measured values were read from abstracts or from others' tables. Another 8 measured centres have no finished calculation.", "known_error": "In tests in HSE06 on a few centres, the largest coupling of the atom with the most spin changed by up to 7% in a cell twice as large (5 centres, in SiC, AlN, Si₃N₄ and HfO₂), by up to 3% with a higher cutoff and finer grids (9 centres), and by under 1% when relaxed further (10). In the first two of those tests, weaker couplings changed by up to 11% and 6%. All of those were at the Γ point. For five more centres in smaller cells of InGaZnO₄, In₂O₃ and ZnO, three of them at a mean-value point, the higher cutoff and finer grids changed none by over 4%. In narrower gaps the spin reaches further, and the errors are larger: for Se⁺ in Si, in PBEsol, 512 sites on a mesh changed the nearest Si's coupling by about 20%, and a weaker one by over a factor of two. Each PAW file was tested on a few small radicals or free ions, against all-electron X2C in PySCF in the same functional, with the coupling's operator by our own code. Each isotope below has VASP's error in a for the worst test with s-like spin, and for the worst with pure p or d spin, whose a comes from polarisation alone, where there was such a test. Those errors are percentages of the all-electron HSE06 value, and a positive one lies on the side away from zero. With p or d spin, much of r²SCAN's and PBEsol's difference from HSE06 in a is this error in the core's treatment, so b and the atoms' spins compare the functionals more fairly. The field gradients weren't tested in that way. Quadrupole couplings of B, Zn, Ga, Ge and In may be somewhat off. Searching 61 defects again, with three times the random moves, found a lower state at 7 of their 183 stable charges (4%).", "definitions": "Couplings are for H = S·A·I, with the state's whole spin S, and include the sign of the isotope's magnetic moment. The isotropic part a is the contact term. The axial part b is half of the dipolar principal value of largest size, so an axial tensor has a + 2b along its axis and a − b across it. At g = 2, 28.0 MHz splits a line by 1 mT. Vzz is the electric field gradient's principal value of largest size, and η is |Vxx − Vyy|/|Vzz|. In the methods other than HSE06, b and Vzz are from the principal values whose axes lie nearest to HSE06's. An atom's spin is the net spin, in electrons, of all the space that is nearer to it than to any other atom, so a vacancy's is shared among its neighbours. The parts by angular momentum are those within its PAW sphere, which misses much of a diffuse orbital and can take in some of a neighbour's. Places are in Å from the defect's middle. They and the axes are in the Cartesian frame of the primitive cell below. A small v is a vacancy.", "notes": ["In the search this charge was never the lowest, at any Fermi level in the gap, so it would be seen only out of equilibrium, as after light or irradiation."], "structure_in_HSE06": {"in_words": "One O lies 0.97 Å from a 4-fold site of C, with 1 B at 1.40 Å and 2 Si at 1.63 to 1.85 Å. One B lies 0.45 Å from a 4-fold site of C, with 1 O at 1.40 Å and 3 Si at 1.89 to 2.09 Å. Those two atoms are 1.40 Å apart.", "atoms_as_element_x_y_z_spin": ["O 0.00 0.42 -0.56 0.09", "B 0.00 -0.42 0.56 0.43", "Si 0.00 -0.11 -2.10 0.02", "Si 0.00 1.66 0.81 0.14", "Si 1.68 -1.20 0.92 0.01", "Si -1.68 -1.21 0.92 0.01", "C 0.00 1.67 -2.56 0.00"]}, "spin_on_all_atoms_by_element": {"HSE06": {"B": 0.43, "C": 0.23, "O": 0.09, "Si": 0.25}, "DD-PBE0": {"B": 0.42, "C": 0.23, "O": 0.09, "Si": 0.25}, "r²SCAN": {"B": 0.43, "C": 0.23, "O": 0.09, "Si": 0.24}, "PBEsol": {"B": 0.39, "C": 0.26, "O": 0.09, "Si": 0.26}, "PBEsol on the mesh": {"B": 0.39, "C": 0.25, "O": 0.09, "Si": 0.27}}, "isotopes": {"¹⁷O": {"I": "5/2", "γ/2π_MHz/T": -5.774, "Q_barn": -0.0256, "natural_abundance_percent": 0.038, "tests_on_radicals": {"with s-like spin": {"all_electron_a_in_HSE06_MHz": -275, "VASP's_error_percent": {"HSE06": 3, "r²SCAN": 15, "PBEsol": 6}}, "with pure p spin": {"all_electron_a_in_HSE06_MHz": -58.8, "VASP's_error_percent": {"HSE06": 5, "r²SCAN": 69, "PBEsol": 19}}, "VASP's_error_in_b_in_HSE06_percent": 2}}, "¹¹B": {"I": "3/2", "γ/2π_MHz/T": 13.663, "Q_barn": 0.04059, "natural_abundance_percent": 80.1, "tests_on_radicals": {"with s-like spin": {"all_electron_a_in_HSE06_MHz": 375, "VASP's_error_percent": {"HSE06": 1, "r²SCAN": 2, "PBEsol": 4}}, "with pure p spin": {"all_electron_a_in_HSE06_MHz": -22.0, "VASP's_error_percent": {"HSE06": 99, "r²SCAN": -81, "PBEsol": 5}}, "VASP's_error_in_b_in_HSE06_percent": 2}}, "¹³C": {"I": "1/2", "γ/2π_MHz/T": 10.708, "natural_abundance_percent": 1.07, "tests_on_radicals": {"with s-like spin": {"all_electron_a_in_HSE06_MHz": 288, "VASP's_error_percent": {"HSE06": 1, "r²SCAN": 9, "PBEsol": 5}}, "with pure p spin": {"all_electron_a_in_HSE06_MHz": 83.2, "VASP's_error_percent": {"HSE06": 5, "r²SCAN": 40, "PBEsol": 19}}, "VASP's_error_in_b_in_HSE06_percent": 3}}, "²⁹Si": {"I": "1/2", "γ/2π_MHz/T": -8.465, "natural_abundance_percent": 4.6832, "tests_on_radicals": {"with s-like spin": {"all_electron_a_in_HSE06_MHz": -416, "VASP's_error_percent": {"HSE06": 1, "r²SCAN": -5, "PBEsol": 2}}, "with pure p spin": {"all_electron_a_in_HSE06_MHz": -145, "VASP's_error_percent": {"HSE06": 3, "r²SCAN": -15, "PBEsol": 8}}, "VASP's_error_in_b_in_HSE06_percent": -1}}}, "about_the_shells": "No symmetry was imposed on the runs. The approximate point group has those of the crystal's operations that keep the nearby atoms within 0.07 Å (0.2 Å in a flexible network, if its bonds match), and the main spins and their couplings within 15%, in HSE06 or on a mesh if one was run. Spins and tensors are averaged over it, since the supercell and its k-point often have less symmetry than the defect. Where they split like nuclei by more than that, the group found is too low. A shell is the nuclei of one element that lie about as far from the defect's middle and whose principal values match within about 5% of the largest, by symmetry or by chance. Its values are their mean, and its place, neighbours and axis are those of one of them. Only the defect's own atoms, those with the most spin and the most strongly coupled are given, and none that lies nearly as close to the defect's image in the next cell. The values are for one frozen structure, whose spin can be gathered on fewer atoms than ESR finds. A real centre that hops or tunnels between like distortions shows their average, and one on another of the host's sites may differ.", "approximate_point_group": "Cs", "shells": [{"nucleus": "¹⁷O", "count": 1, "role": "the defect's own", "place_Å": "0.00 0.42 -0.56", "from_the_nearest_atom_with_the_most_spin_Å": 1.4, "neighbours": "1 B at 1.40 Å and 2 Si at 1.63 to 1.85 Å", "spin_on_each_atom": {"HSE06": 0.093, "DD-PBE0": 0.091, "r²SCAN": 0.094, "PBEsol": 0.087, "PBEsol on the mesh": 0.089}, "spin_in_its_sphere_in_HSE06": {"s": 0.007, "p": 0.063}, "isotropic_a_MHz": {"HSE06": -61.0, "DD-PBE0": -56.4, "r²SCAN": -72.2, "PBEsol": -44.5, "PBEsol on the mesh": -51.0}, "core's_part_of_a_in_HSE06_MHz": 10.6, "axial_b_MHz": {"HSE06": -14.9, "DD-PBE0": -14.6, "r²SCAN": -14.5, "PBEsol": -13.7, "PBEsol on the mesh": -14.0}, "principal_values_in_HSE06_MHz": [-90.7, -46.4, -45.9], "axis_of_b_in_HSE06": "0.00 0.64 0.77", "quadrupole_coupling_eQVzz/h_MHz": {"HSE06": 5.66, "DD-PBE0": 5.59, "r²SCAN": 5.5, "PBEsol": 5.29, "PBEsol on the mesh": 5.36}, "η_in_HSE06": 0.8}, {"nucleus": "¹¹B", "count": 1, "role": "the defect's own and the one with the most spin in HSE06", "place_Å": "0.00 -0.42 0.56", "neighbours": "1 O at 1.40 Å and 3 Si at 1.89 to 2.09 Å", "spin_on_each_atom": {"HSE06": 0.432, "DD-PBE0": 0.422, "r²SCAN": 0.434, "PBEsol": 0.393, "PBEsol on the mesh": 0.387}, "spin_in_its_sphere_in_HSE06": {"s": 0.015, "p": 0.225}, "isotropic_a_MHz": {"HSE06": 26.0, "DD-PBE0": 24.7, "r²SCAN": 50.9, "PBEsol": 22.8, "PBEsol on the mesh": 22.2}, "core's_part_of_a_in_HSE06_MHz": -38.9, "axial_b_MHz": {"HSE06": 30.0, "DD-PBE0": 29.6, "r²SCAN": 31.3, "PBEsol": 27.1, "PBEsol on the mesh": 26.6}, "principal_values_in_HSE06_MHz": [86.0, -4.73, -3.43], "axis_of_b_in_HSE06": "0.00 0.82 0.57", "quadrupole_coupling_eQVzz/h_MHz": {"HSE06": -2.53, "DD-PBE0": -2.48, "r²SCAN": -2.52, "PBEsol": -2.36, "PBEsol on the mesh": -2.37}, "η_in_HSE06": 0.68}, {"nucleus": "¹³C", "count": 1, "place_Å": "0.00 1.56 2.71", "from_the_nearest_atom_with_the_most_spin_Å": 2.92, "neighbours": "4 Si at 1.88 to 1.91 Å", "spin_on_each_atom": {"HSE06": 0.11, "DD-PBE0": 0.11, "r²SCAN": 0.109, "PBEsol": 0.11, "PBEsol on the mesh": 0.111}, "spin_in_its_sphere_in_HSE06": {"s": 0.014, "p": 0.054}, "isotropic_a_MHz": {"HSE06": 89.4, "DD-PBE0": 86.9, "r²SCAN": 96.6, "PBEsol": 82.9, "PBEsol on the mesh": 81.2}, "core's_part_of_a_in_HSE06_MHz": -9.25, "axial_b_MHz": {"HSE06": 9.85, "DD-PBE0": 9.84, "r²SCAN": 9.96, "PBEsol": 9.62, "PBEsol on the mesh": 9.78}, "principal_values_in_HSE06_MHz": [109, 79.8, 79.4], "axis_of_b_in_HSE06": "0.00 0.44 0.90"}, {"nucleus": "²⁹Si", "count": 1, "place_Å": "0.00 1.66 0.81", "from_the_nearest_atom_with_the_most_spin_Å": 2.09, "neighbours": "1 O at 1.85 Å, 3 C at 1.86 to 1.91 Å and 1 B at 2.09 Å", "spin_on_each_atom": {"HSE06": 0.143, "DD-PBE0": 0.14, "r²SCAN": 0.14, "PBEsol": 0.131, "PBEsol on the mesh": 0.135}, "spin_in_its_sphere_in_HSE06": {"s": 0.007, "p": 0.047, "d": 0.03}, "isotropic_a_MHz": {"HSE06": -56.1, "DD-PBE0": -55.2, "r²SCAN": -61.8, "PBEsol": -57.4, "PBEsol on the mesh": -71.0}, "axial_b_MHz": {"HSE06": -18.2, "DD-PBE0": -17.7, "r²SCAN": -17.9, "PBEsol": -16.1, "PBEsol on the mesh": -16.4}, "principal_values_in_HSE06_MHz": [-92.4, -40.0, -35.9], "axis_of_b_in_HSE06": "0.00 1.00 0.05"}, {"nucleus": "²⁹Si", "count": 1, "place_Å": "0.00 -0.11 -2.10", "from_the_nearest_atom_with_the_most_spin_Å": 2.68, "neighbours": "1 O at 1.63 Å and 3 C at 1.85 Å", "spin_on_each_atom": {"HSE06": 0.018, "DD-PBE0": 0.018, "r²SCAN": 0.018, "PBEsol": 0.018, "PBEsol on the mesh": 0.019}, "spin_in_its_sphere_in_HSE06": {"s": 0.006, "p": 0.013, "d": 0.004}, "isotropic_a_MHz": {"HSE06": -58.5, "DD-PBE0": -58.9, "r²SCAN": -61.2, "PBEsol": -59.2, "PBEsol on the mesh": -57.9}, "axial_b_MHz": {"HSE06": -5.09, "DD-PBE0": -5.04, "r²SCAN": -5.08, "PBEsol": -4.69, "PBEsol on the mesh": -5.13}, "principal_values_in_HSE06_MHz": [-68.7, -53.5, -53.3], "axis_of_b_in_HSE06": "0.00 0.20 0.98"}, {"nucleus": "²⁹Si", "count": 1, "place_Å": "0.00 3.34 3.33", "from_the_nearest_atom_with_the_most_spin_Å": 4.66, "neighbours": "4 C at 1.88 to 1.89 Å", "spin_on_each_atom": {"HSE06": 0.028, "DD-PBE0": 0.029, "r²SCAN": 0.029, "PBEsol": 0.03, "PBEsol on the mesh": 0.031}, "spin_in_its_sphere_in_HSE06": {"s": 0.004, "p": 0.012, "d": 0.003}, "isotropic_a_MHz": {"HSE06": -34.6, "DD-PBE0": -34.5, "r²SCAN": -37.6, "PBEsol": -34.3, "PBEsol on the mesh": -38.3}, "axial_b_MHz": {"HSE06": -4.81, "DD-PBE0": -4.87, "r²SCAN": -4.96, "PBEsol": -4.95, "PBEsol on the mesh": -4.86}, "principal_values_in_HSE06_MHz": [-44.2, -30.2, -29.3], "axis_of_b_in_HSE06": "0.00 0.99 0.16"}, {"nucleus": "¹³C", "count": 2, "place_Å": "-1.58 -2.94 0.17", "from_the_nearest_atom_with_the_most_spin_Å": 3.0, "neighbours": "4 Si at 1.86 to 1.90 Å", "spin_on_each_atom": {"HSE06": 0.032, "DD-PBE0": 0.033, "r²SCAN": 0.034, "PBEsol": 0.036, "PBEsol on the mesh": 0.034}, "spin_in_its_sphere_in_HSE06": {"s": 0.003, "p": 0.017}, "isotropic_a_MHz": {"HSE06": 18.0, "DD-PBE0": 17.3, "r²SCAN": 20.3, "PBEsol": 16.3, "PBEsol on the mesh": 18.9}, "core's_part_of_a_in_HSE06_MHz": -3.2, "axial_b_MHz": {"HSE06": 3.32, "DD-PBE0": 3.42, "r²SCAN": 3.54, "PBEsol": 3.66, "PBEsol on the mesh": 3.38}, "principal_values_in_HSE06_MHz": [24.6, 14.8, 14.6], "axis_of_b_in_HSE06": "0.32 0.92 0.22"}, {"nucleus": "²⁹Si", "count": 2, "place_Å": "-1.68 -1.21 0.92", "from_the_nearest_atom_with_the_most_spin_Å": 1.89, "neighbours": "3 C at 1.87 to 1.89 Å and 1 B at 1.89 Å", "spin_on_each_atom": {"HSE06": 0.014, "DD-PBE0": 0.015, "r²SCAN": 0.01, "PBEsol": 0.018, "PBEsol on the mesh": 0.018}, "spin_in_its_sphere_in_HSE06": {"s": -0.002, "p": -0.005, "d": 0.009}, "isotropic_a_MHz": {"HSE06": 19.8, "DD-PBE0": 18.2, "r²SCAN": 22.4, "PBEsol": 14.2, "PBEsol on the mesh": 12.3}, "axial_b_MHz": {"HSE06": 1.13, "DD-PBE0": 0.95, "r²SCAN": 1.17, "PBEsol": 0.58, "PBEsol on the mesh": 0.65}, "principal_values_in_HSE06_MHz": [22.0, 19.4, 17.9], "axis_of_b_in_HSE06": "0.34 0.94 0.02"}], "agreement_between_methods": {"about": "Each is against HSE06. The overlap is 1 − Σ|s − s′|/Σ(|s| + |s′|) over all atoms, and is 1 where their spins are the same. The counts and the mean are over the shells above that have a principal value of 5 MHz or more in HSE06, and the mean is of the changes' sizes, in the principal value whose axis lies nearest to that of HSE06's largest.", "DD-PBE0": {"overlap_of_the_atoms'_spins": 0.99, "shells_with_the_same_sign_of_a": "8 of 8", "same_strongest_shell": true, "mean_change_in_the_largest_principal_value_percent": 3}, "r²SCAN": {"overlap_of_the_atoms'_spins": 0.98, "shells_with_the_same_sign_of_a": "8 of 8", "same_strongest_shell": true, "mean_change_in_the_largest_principal_value_percent": 11}, "PBEsol": {"overlap_of_the_atoms'_spins": 0.94, "shells_with_the_same_sign_of_a": "8 of 8", "same_strongest_shell": true, "mean_change_in_the_largest_principal_value_percent": 9}}, "host_crystal": {"space_group": "P6_3mc", "primitive_cell_Å": ["3.0779 0.0000 0.0000", "-1.5390 2.6655 0.0000", "0.0000 0.0000 10.0772"], "supercell_matrix": [[0, 4, 0], [2, -1, -1], [-5, -2, 0]], "nearest_image_Å": 12.3}, "run_times": ["a rough start in PBEsol or PBEsol+U, an HSE06 relaxation, and the couplings in HSE06 and then in the three other methods, and in PBEsol on a mesh, in VASP (161 atoms): 4,553 s on 16 vCPUs (AMD EPYC)."]}